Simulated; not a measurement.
{"formula": "Ba(PF6)2", "space_group": "P1", "property": "Pockels effect", "method": {"name": "r²SCAN perturbation theory for χ⁽²⁾, the Raman tensors and the Born charges, and r²SCAN+rVV10 finite displacements for the vibrations at Γ, in a clamped cell at 0 K and at low optical frequency", "program": "The DFT code, with our own scripts for combining those by Veithen, Gonze and Ghosez's formula", "known_error": "In our tests on ten bulk crystals with gaps over 1.5 eV in r²SCAN, a main entry was typically 16% from the measured one and 0.6 to 1.3 times it, but three or four times off against films of AlN and GaN, and other entries were rougher."}, "notes": ["r is in Voigt's notation, with x along a and y in the plane of a and b. Symmetry gives the entries that aren't listed, and all change sign in the inverted crystal.", "Each largest value is over all polarisations of the light and directions of the field. The field's sense, which isn't given, is the one that makes r positive, and its parts' signs follow that.", "A field E changes the refractive index n by −n³rE/2.", "The electrons' and the ions' parts are given for the six largest entries only.", "The remaining notes are on the crystal's structure and ground state.", "The gap of a halide in r²SCAN+rVV10 is typically 25 to 35% too narrow, by our tests."], "caution": "The crystal's structure or ground state is in some doubt; see the notes after the results.", "values": {"largest_r_pm_per_V": 2.21, "largest_n3r_pm_per_V": 6.01, "largest_n3r_over_the_permittivity_along_the_field_pm_per_V": 1.25, "of_the_largest_r": {"light_polarised": "at θ = 78° from z and φ = 1° from x", "field": "at θ = 89° from z and φ = −92° from x", "electrons_part_pm_per_V": 0.39, "ions_part_pm_per_V": 1.82, "clamped_permittivity_along_the_field": 4.79, "vibrations_that_give_most": [{"frequency_cm-1": 88, "part_pm_per_V": 0.41, "kinetic_energy": "82% on F and 14% on Ba"}, {"frequency_cm-1": 141, "part_pm_per_V": 0.38, "kinetic_energy": "66% on F and 30% on Ba"}, {"frequency_cm-1": 47, "part_pm_per_V": 0.32, "kinetic_energy": "83% on F and 14% on P"}]}, "r_pm_per_V": {"r12": 2.11, "r61": 2.03, "r22": -2.0, "r52": 0.45, "r41": 0.39, "r63": 0.15, "r21": -0.1, "r32": 0.1, "r23": 0.07, "r31": -0.06, "r11": 0.06, "r62": -0.04, "r13": -0.03, "r33": 0.02, "r51": -0.01, "r43": 0.0, "r42": 0.0, "r53": 0.0}, "electrons_parts_pm_per_V": {"r12": 0.33, "r61": 0.33, "r22": -0.42, "r52": 0.17, "r41": 0.17, "r63": 0.17}, "ions_parts_pm_per_V": {"r12": 1.78, "r61": 1.7, "r22": -1.58, "r52": 0.27, "r41": 0.21, "r63": -0.02}, "refractive_indices_for_light_polarised": {"at θ = 29° from z and φ = −172° from x": 1.388, "at θ = 61° from z and φ = 0° from x": 1.396, "at θ = 86° from z and φ = 92° from x": 1.403}}, "structure": {"cell": {"a": 4.882, "b": 5.206, "c": 9.242, "alpha": 76, "beta": 74.51, "gamma": 62.12}, "sites": [["Ba", "1a", 0, 0, 0], ["P", "1a", 0.4974, 0.545, 0.2657], ["P", "1a", 0.8795, 0.6899, 0.7357], ["F", "1a", 0.0377, 0.5253, 0.8971], ["F", "1a", 0.0714, 0.8837, 0.7053], ["F", "1a", 0.1601, 0.4382, 0.6507], ["F", "1a", 0.1211, 0.73, 0.2947], ["F", "1a", 0.4594, 0.4692, 0.1036], ["F", "1a", 0.4799, 0.2525, 0.3504], ["F", "1a", 0.5154, 0.848, 0.1559], ["F", "1a", 0.539, 0.6333, 0.4045], ["F", "1a", 0.5938, 0.9377, 0.8456], ["F", "1a", 0.6796, 0.4954, 0.7939], ["F", "1a", 0.7134, 0.8556, 0.5973], ["F", "1a", 0.8758, 0.3745, 0.2088]], "relaxed_in": "r²SCAN+rVV10", "starting_structure": "a guess, made by putting other elements into another crystal's structure, and relaxing or resizing it with learned potentials"}, "ground_state": {"method": "r²SCAN+rVV10", "program": "dft", "energy_above_hull_meV_per_atom": 0, "magnetic_order": "none"}, "notes_on_the_results": {"notes": ["The electrons' response keeps r²SCAN's own gap, which is about 8.6 eV on its k-mesh, though a mesh can miss the band edges. The cell is clamped, as above its acoustic resonances, so the part that a piezoelectric strain adds is left out.", "An assumed error of 0.06 eV/Å² in the force constants could change the largest r by about 0.22 pm/V.", "The product n³r is largest for about the same light and field as r.", "The ratio of n³r to the clamped permittivity along the field is largest for about the same light and field as r.", "The remaining notes are on the crystal's structure and ground state.", "Learned potentials relaxed some other structures of this formula and put them higher, and DFT didn't calculate them, so one may still be lower."]}, "run_times": {"this_property": ["r²SCAN DFPT Raman tensors and χ⁽²⁾ with their ground state (15 atoms, 24 k-points, 48-point k-mesh for the density and further k-points of its own for the field's response): 58 s on 16 vCPUs (Intel Xeon).", "r²SCAN+rVV10 finite-difference Γ-point phonons with their ground state (15 atoms, 60 k-points): 99 s on 16 vCPUs (AMD EPYC).", "r²SCAN DFPT permittivity and Born charges with their ground state (15 atoms, 60 k-points, further k-points of its own for the field's response): 20 s on 16 vCPUs (Intel Xeon).", "Together these used 47 vCPU-minutes."]}}